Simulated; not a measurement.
{"formula": "NaLi2PdCl6", "space_group": "P1", "property": "Bader charges", "method": {"name": "r²SCAN, with Bader's analysis of the density", "program": "our DFT code", "known_error": "In our tests on over 100 crystals, our DFT code's and VASP's mean charges of an element differed by 0.01 e in the median, and by about 0.3 e at most, in perchlorates, where our DFT code's match a calculation with all the electrons."}, "notes": ["Sites are numbered by element in the order of the structure's list, and are given only where an element's atoms differ by 0.05 e or more.", "A Bader charge is not an oxidation state: in a salt it's usually smaller, and in an alloy it also counts how the atoms share the space.", "Our own script averages the atoms' charges, and gives any maximum of the density on a bond between two like atoms of a non-metal or metalloid to those atoms.", "The remaining notes are on the crystal's structure and ground state.", "r²SCAN can choose the wrong magnetic order, or give one to a crystal that really has none."], "caution": "The crystal's structure or ground state is in some doubt; see the notes after the results.", "values": {"mean_charges_e": {"Na": 0.88, "Li": 0.92, "Pd": 0.98, "Cl": -0.62}, "charges_of_unlike_sites_e": {"Cl1": -0.57, "Cl2": -0.72, "Cl3": -0.55, "Cl4": -0.59, "Cl5": -0.68, "Cl6": -0.59}, "mean_basin_volumes_Å3": {"Na": 9.1, "Li": 3.7, "Pd": 14.2, "Cl": 30.0}}, "structure": {"cell": {"a": 6.345, "b": 6.342, "c": 6.89, "alpha": 65.6, "beta": 62.57, "gamma": 62.5}, "sites": [["Na", "1a", 0, 0, 0], ["Li", "1a", 0.2965, 0.2757, 0.1189], ["Li", "1a", 0.8233, 0.8131, 0.5762], ["Pd", "1a", 0.4871, 0.4897, 0.5396], ["Cl", "1a", 0.0982, 0.4336, 0.7797], ["Cl", "1a", 0.2202, 0.8882, 0.3121], ["Cl", "1a", 0.4351, 0.692, 0.7833], ["Cl", "1a", 0.5627, 0.2477, 0.3155], ["Cl", "1a", 0.6795, 0.0912, 0.8049], ["Cl", "1a", 0.8693, 0.5702, 0.316]], "relaxed_in": "r²SCAN", "starting_structure": "a calculated one from the Alexandria database"}, "ground_state": {"method": "r²SCAN", "program": "our DFT code", "energy_above_hull_meV_per_atom": 48, "magnetic_order": "ferromagnetic", "kind_of_order_is_decided_in_this_method": false}, "notes_on_the_results": {"notes": ["The remaining notes are on the crystal's structure and ground state.", "The magnetic order is undecided, since the lowest states are too close to rank with confidence.", "The gap depends on the order: in r²SCAN and on the same k-points, another state, with opposed spins and no net moment, has a gap that is 0.07 eV wider.", "Without a U, the gap in r²SCAN of a compound with moments on an open d shell can be several times too narrow."]}, "run_times": {"this_property": ["Our DFT code, r²SCAN single point with Bader charges (10 atoms, 216 k-points, spin-polarised): 63 s on 16 vCPUs (Intel Xeon)."]}}